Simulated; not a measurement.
{"formula": "Zr3Rh2PdZn2Al", "space_group": "Amm2", "property": "plasma frequency and Fermi velocity", "method": {"name": "r²SCAN", "program": "The DFT code and BoltzTraP2 26.3.1", "known_error": "In our tests on 28 metals, its plasma frequencies missed the measured ones by 13% in the median and were mostly too high, most of all in the magnets Fe and FeSn, at 1.7 and 2.6 times the measured."}, "notes": ["BoltzTraP2 interpolated the bands from 580 irreducible k-points. The sums over the Fermi surface are at 300 K, without spin–orbit coupling. The plasma frequency is Drude's, unscreened. All electrons are taken to have one mean free path λ, which isn't calculated. Correlations that make electrons heavier are left out."], "values": {"plasma_frequency_eV": 3.4, "rms_fermi_velocity_1e5_m_per_s": 3.12, "resistivity_times_mean_free_path_1e-16_ohm_m2": 14.9, "lowest_plasma_frequency_eV": 2.81, "highest_plasma_frequency_eV": 4.31, "resistivity_times_mean_free_path_along_best_axis_1e-16_ohm_m2": 10.2, "resistivity_times_mean_free_path_along_worst_axis_1e-16_ohm_m2": 20.1}, "structure": {"cell": {"a": 3.422, "b": 12.547, "c": 7.135}, "sites": [["Zr", "2a", 0, 0, 0], ["Zr", "4d", 0, 0.206, 0.3955], ["Rh", "4e", 0.5, 0.1635, 0.1018], ["Pd", "2a", 0, 0, 0.5949], ["Zn", "4e", 0.5, 0.1344, 0.7283], ["Al", "2b", 0.5, 0, 0.3393]], "relaxed_in": "r²SCAN", "starting_structure": "a calculated one from the Open Quantum Materials Database"}, "ground_state": {"method": "r²SCAN", "program": "dft", "energy_above_hull_meV_per_atom": 6, "magnetic_order": "none"}, "notes_on_the_results": {"notes": ["The plasma frequency is 4.31 eV along a, 2.86 along c and 2.81 along b, with a root mean square of 3.40. On their own k-mesh, these sums have 0.77 states per eV and atom at the Fermi level.", "The resistivity times λ is 10.2 × 10⁻¹⁶ Ω m² along a, 18.8 along c and 20.1 along b, with a harmonic mean of 14.9."]}, "run_times": {"this_property": ["r²SCAN single point with band energies (9 atoms, 288 k-points, bands at 100 k-points): 33 s on 4 vCPUs (AMD EPYC).", "r²SCAN single point with band energies, 4 runs (9 atoms, 288 k-points): from 18 s (bands at 228 k-points) to 23 s (bands at 320 k-points) on 16 vCPUs (AMD EPYC), summing to 84 s.", "BoltzTraP2, band interpolation and Boltzmann transport, 3 runs (9 atoms, 6 bands): from 4 s (580 irreducible k-points) to 5 s (228 irreducible k-points) on 4 vCPUs, summing to 14 s.", "Together these used 26 vCPU-minutes."]}}